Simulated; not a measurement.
{"formula": "Y2MgSn", "space_group": "P4/mmm", "property": "electric field gradients and quadrupole couplings", "method": {"name": "r²SCAN", "program": "dft", "known_error": "In our tests on 74 crystals, none a known magnet or with a U, 83 quadrupole couplings lay typically 10% from the measured ones, but small ones can be far off, and in four salts with nearly degenerate d orbitals Fe's Mössbauer splittings were mostly 1.6 to 3 times too large."}, "notes": ["The gradients are for atoms at rest. Vzz is the tensor's principal value of largest size. A coupling is the size of eQVzz/h, for the isotope's tabulated quadrupole moment Q (Stone, IAEA, INDC(NDS)-0833, 2021).", "Spin–orbit coupling is left out, which can move the gradients at and beside Sn. In our tests it moved some heavy elements' by next to nothing, and Bi's in Bi₂Se₃ by over half.", "The gradients are those of the magnetic state, whose order, uneven filling of the orbitals or slight distortion can give a site a gradient or an asymmetry that the structure's symmetry forbids. Where it makes a site's atoms differ, the largest is given. An NQR line leaves out the hyperfine field of that order, which would split it.", "The remaining notes are on the crystal's structure and ground state.", "r²SCAN can give a metal moments that are too large, or that the real one lacks, and can choose the wrong order."], "caution": "Some of these results are doubtful; see the notes after them.", "values": {"sites": {"Y": {"Vzz_1e21_V_per_m2": -2.21, "asymmetry": 0.65}, "Mg": {"Vzz_1e21_V_per_m2": -1.5, "asymmetry": 0.0, "Vzz_axis": "along c", "isotope": "25Mg", "quadrupole_coupling_size_MHz": 7.23, "highest_NQR_line_MHz": 2.17}, "Sn": {"Vzz_1e21_V_per_m2": -11.3, "asymmetry": 0.0}}}, "structure": {"cell": {"a": 4.892, "c": 4.42}, "sites": [["Y", "2e", 0, 0.5, 0.5], ["Mg", "1a", 0, 0, 0], ["Sn", "1c", 0.5, 0.5, 0]], "relaxed_in": "r²SCAN", "starting_structure": "a calculated one from the Alexandria database"}, "ground_state": {"method": "r²SCAN", "program": "dft", "energy_above_hull_meV_per_atom": 109, "magnetic_order": "antiferromagnetic"}, "notes_on_the_results": {"notes": ["At Y and Sn, a coarser mesh of k-points may change the gradient by up to a quarter, or by 0.04 × 10²¹ V/m² where it is small."]}, "run_times": {"this_property": ["r²SCAN single point with electric field gradients, 2 runs (8 atoms, spin-polarised): 18 s (810 k-points) and 28 s (1,960 k-points) on 16 vCPUs (AMD EPYC)."]}}